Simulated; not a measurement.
{"formula": "Ba2LaCu2VO8", "space_group": "P4/mmm", "property": "lattice thermal conductivity", "of": {"temperature_K": 300}, "method": {"name": "harmonic phonons by finite displacements in r²SCAN", "program": "Our DFT code for the forces and phonopy 4.13 for the interpolation, with our own scripts for the force constants and sums", "known_error": "In our tests of r²SCAN, 11 of 136 crystals with a measured structure had an imaginary mode, and in 7 crystals whose lowest mode was at 20i to 73i cm⁻¹, VASP's lay within 9 cm⁻¹ of it."}, "notes": ["The electrons are smeared by 0.15 eV, which weakens any anomaly that comes from the Fermi surface.", "The k-points can move a metal's low modes far: in our tests a denser mesh raised one by half in one metal, and made a large imaginary one real in another.", "The spectrum is that of this magnetic state, and weak moments that the real metal lacks could hide an instability.", "The remaining notes are on the crystal's structure and ground state.", "r²SCAN binds monovalent Cu in oxides too weakly against divalent Cu and the metal, by about 0.1 eV for each Cu atom in our test against measurement. So it makes Cu₂O unstable against CuO and Cu, though the real one is stable.", "Without a U, r²SCAN can turn an insulating oxide or halide with moments into a metal.", "r²SCAN can give a metal moments that are too large, or that the real one lacks, and can choose the wrong order."], "caution": "Some of these results are doubtful; see the notes after them.", "structure": {"cell": {"a": 3.91, "c": 11.822}, "sites": [["Ba", "2g", 0, 0, 0.3194], ["La", "1a", 0, 0, 0], ["Cu", "2h", 0.5, 0.5, 0.1492], ["V", "1d", 0.5, 0.5, 0.5], ["O", "2e", 0, 0.5, 0.5], ["O", "2h", 0.5, 0.5, 0.3466], ["O", "4i", 0, 0.5, 0.1339]], "relaxed_in": "r²SCAN", "starting_structure": "a calculated one from the Open Quantum Materials Database"}, "values": {"conductivity_W_per_m_K": null}, "ground_state": {"method": "r²SCAN", "program": "our DFT code", "energy_above_hull_meV_per_atom": 86, "magnetic_order": "antiferromagnetic"}, "notes_on_the_results": {"notes": ["No conductivity was calculated, since the Boltzmann equation needs every phonon to be real.", "The imaginary modes weren't calculated again with more k-points, although too few can make one where the bands are steep.", "There are imaginary modes at 4 of the 6 wavevectors that were calculated. The lowest calculated mode is 426i cm⁻¹ at Z. It has 52% of its kinetic energy on V and 48% on O, and moves the atoms mostly perpendicular to c. So in r²SCAN the crystal would distort at 0 K, but that functional can invent such a mode in a magnetic metal. In our test it gave a stable ferromagnet (hcp Co) a mode of about 250i cm⁻¹ in two codes, where PBEsol has a real one at 266 cm⁻¹."]}, "run_times": {"this_property": ["Our DFT code, r²SCAN single point, 44 runs (spin-polarised): from 33 s (28 atoms, 128 k-points) to 9.3 min (56 atoms, 64 k-points) on 16 vCPUs, summing to 2.6 h.", "phonopy, phonon spectrum and thermal properties from given force constants (14 atoms): 1 s on 4 vCPUs (AMD EPYC).", "phonopy, phonon density of states from given force constants (14 atoms): 1 s on 4 vCPUs (AMD EPYC).", "Together these used 41 vCPU-hours."]}}